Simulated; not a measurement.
{"material": "amorphous Zr₀.₇Mg₀.₃O₁.₇ on GaN", "family": "amorphous insulators on GaN and silicon carbide", "design": {"channel": "GaN", "host": "Zr", "guest": "Mg", "share": 0.3, "nitrogen": 0}, "what": "one periodic stack of amorphous Zr₀.₇Mg₀.₃O₁.₇ and GaN(0001), with two interfaces", "formula": "Ga120Mg12Zr28H18N120O77", "method": "Quenched from the melt with the learned potential PET-MAD, and partly relaxed in r²SCAN with the channel's inner planes held. The barriers use this stack's line-up, HSE06 edges for the channel, and dielectric-dependent PBE0 edges for the vibrating glass. The channel is two mirrored halves, whose backs are capped with hydrogen and face each other across a gap.", "check_against_measurements": {"summary": "Barriers for holes were compared with 18 photoemission values from three groups, mostly of simple oxides on GaN. A change of insulator within one group's values was 0.63 eV off, against 1.03 eV for predicting no change, but among the metal oxides alone it was hardly better than predicting no change. Barriers for electrons failed the same check (1.6 eV off, no better than no change), and oxynitrides, the interface's own dipole and the other properties are unchecked.", "properties": {"barrier for holes": {"bar": "missed, with an error in a change of 0.63 eV, where 0.5 was allowed and predicting no change gives 1.03", "least_change_taken_as_resolved": "0.65 eV"}}, "failed": {"barrier for electrons": "an error in a change of 1.63 eV, against a bar of 0.50 and 1.60 for predicting no change"}}, "caveats": ["The hybrid's gaps of these glasses can miss those of real films by about 2 eV either way. Silica's is 9.9 eV against a measured 8.9 (Afanas'ev and Stesmans, 2000), and MgO's barriers on GaN are 2.3 eV for holes and 0.1 for electrons, against a measured 1.2 and 2.8 (Supardan and colleagues, 2019)."], "caution": "Some of these results are doubtful; see the notes after them.", "against_photoemission": "This very pair wasn't compared. In the check's ZrO₂ on GaN, the insulator's conduction edge over the channel's valence edge is 0.32 eV below one group's measured value, and the barrier for holes is 0.75 eV above one group's measured value. This design may miss by another amount.", "quench_ps": 13.8, "barriers_ev": {"electrons": 1.209, "holes": 1.354}, "r2scan_gap_at_one_k_point_ev": 2.373, "largest_force_left_ev_angstrom": 0.1, "structure_from_learned_potential": {"lattice_angstrom": [[9.567, 5.524, 0.0], [-9.567, 5.524, 0.0], [0.0, 0.0, 44.548]], "sites_fractional": [["Ga", 0.0028, 0.5061, 0.6302], ["Ga", 0.1674, 0.84, 0.6293], ["Ga", 0.0034, 0.0053, 0.6302], ["Ga", 0.1692, 0.3377, 0.6293], ["Ga", 0.3348, 0.6679, 0.6307], ["Ga", 0.342, 0.1724, 0.631], ["Ga", 0.503, 0.5045, 0.6301], ["Ga", 0.6723, 0.837, 0.6254], ["Ga", 0.5033, 0.0034, 0.6301], ["Ga", 0.6724, 0.3381, 0.6292], ["Ga", 0.8333, 0.6673, 0.6328], ["Ga", 0.8325, 0.1677, 0.6288], ["N", 0.1709, 0.6737, 0.6158], ["N", 0.3372, 0.004, 0.616], ["N", 0.1737, 0.1711, 0.6161], ["N", 0.3347, 0.5034, 0.6152], ["N", 0.5002, 0.8354, 0.6157], ["N", 0.504, 0.3372, 0.6159], ["N", 0.6703, 0.6679, 0.6146], ["N", 0.8406, 0.0065, 0.614], ["N", 0.6675, 0.1684, 0.6149], ["N", 0.8364, 0.5048, 0.6153], ["N", 0.9988, 0.8358, 0.6166], ["N", 0.0003, 0.3368, 0.6159], ["Ga", 0.1673, 0.6675, 0.5719], ["Ga", 0.334, 0.0007, 0.5718], ["Ga", 0.1679, 0.1672, 0.572], ["Ga", 0.3338, 0.5007, 0.5716], ["Ga", 0.4989, 0.8333, 0.5715], ["Ga", 0.5003, 0.3338, 0.5719], ["Ga", 0.6675, 0.6657, 0.5714], ["Ga", 0.8353, 0.0015, 0.5707], ["Ga", 0.6667, 0.1668, 0.5713], ["Ga", 0.8338, 0.5012, 0.5719], ["Ga", 0.9988, 0.8329, 0.5722], ["Ga", 0.0, 0.3341, 0.5718], ["N", 0.0, 0.5, 0.5572], ["N", 0.1667, 0.8333, 0.5572], ["N", 0.0, 0.0, 0.5572], ["N", 0.1667, 0.3333, 0.5572], ["N", 0.3333, 0.6667, 0.5572], ["N", 0.3333, 0.1667, 0.5572], ["N", 0.5, 0.5, 0.5572], ["N", 0.6667, 0.8333, 0.5572], ["N", 0.5, 0.0, 0.5572], ["N", 0.6667, 0.3333, 0.5572], ["N", 0.8333, 0.6667, 0.5572], ["N", 0.8333, 0.1667, 0.5572], ["Ga", 0.0, 0.5, 0.5132], ["Ga", 0.1667, 0.8333, 0.5132], ["Ga", 0.0, 0.0, 0.5132], ["Ga", 0.1667, 0.3333, 0.5132], ["Ga", 0.3333, 0.6667, 0.5132], ["Ga", 0.3333, 0.1667, 0.5132], ["Ga", 0.5, 0.5, 0.5132], ["Ga", 0.6667, 0.8333, 0.5132], ["Ga", 0.5, 0.0, 0.5132], ["Ga", 0.6667, 0.3333, 0.5132], ["Ga", 0.8333, 0.6667, 0.5132], ["Ga", 0.8333, 0.1667, 0.5132], ["N", 0.1667, 0.6667, 0.4989], ["N", 0.3333, 1.0, 0.4989], ["N", 0.1667, 0.1667, 0.4989], ["N", 0.3333, 0.5, 0.4989], ["N", 0.5, 0.8333, 0.4989], ["N", 0.5, 0.3333, 0.4989], ["N", 0.6667, 0.6667, 0.4989], ["N", 0.8333, 1.0, 0.4989], ["N", 0.6667, 0.1667, 0.4989], ["N", 0.8333, 0.5, 0.4989], ["N", 0.0, 0.8333, 0.4989], ["N", 1.0, 0.3333, 0.4989], ["Ga", 0.1667, 0.6667, 0.4549], ["Ga", 0.3333, 1.0, 0.4549], ["Ga", 0.1667, 0.1667, 0.4549], ["Ga", 0.3333, 0.5, 0.4549], ["Ga", 0.5, 0.8333, 0.4549], ["Ga", 0.5, 0.3333, 0.4549], ["Ga", 0.6667, 0.6667, 0.4549], ["Ga", 0.8333, 1.0, 0.4549], ["Ga", 0.6667, 0.1667, 0.4549], ["Ga", 0.8333, 0.5, 0.4549], ["Ga", 0.0, 0.8333, 0.4549], ["Ga", 1.0, 0.3333, 0.4549], ["N", 0.0, 0.5, 0.4406], ["N", 0.1667, 0.8333, 0.4406], ["N", 0.0, 0.0, 0.4406], ["N", 0.1667, 0.3333, 0.4406], ["N", 0.3333, 0.6667, 0.4406], ["N", 0.3333, 0.1667, 0.4406], ["N", 0.5, 0.5, 0.4406], ["N", 0.6667, 0.8333, 0.4406], ["N", 0.5, 0.0, 0.4406], ["N", 0.6667, 0.3333, 0.4406], ["N", 0.8333, 0.6667, 0.4406], ["N", 0.8333, 0.1667, 0.4406], ["Ga", 0.0, 0.5, 0.3966], ["Ga", 0.1667, 0.8333, 0.3966], ["Ga", 0.0, 0.0, 0.3966], ["Ga", 0.1667, 0.3333, 0.3966], ["Ga", 0.3333, 0.6667, 0.3966], ["Ga", 0.3333, 0.1667, 0.3966], ["Ga", 0.5, 0.5, 0.3966], ["Ga", 0.6667, 0.8333, 0.3966], ["Ga", 0.5, 0.0, 0.3966], ["Ga", 0.6667, 0.3333, 0.3966], ["Ga", 0.8333, 0.6667, 0.3966], ["Ga", 0.8333, 0.1667, 0.3966], ["N", 0.1667, 0.6667, 0.3823], ["N", 0.3333, 1.0, 0.3823], ["N", 0.1667, 0.1667, 0.3823], ["N", 0.3333, 0.5, 0.3823], ["N", 0.5, 0.8333, 0.3823], ["N", 0.5, 0.3333, 0.3823], ["N", 0.6667, 0.6667, 0.3823], ["N", 0.8333, 1.0, 0.3823], ["N", 0.6667, 0.1667, 0.3823], ["N", 0.8333, 0.5, 0.3823], ["N", 0.0, 0.8333, 0.3823], ["N", 1.0, 0.3333, 0.3823], ["H", 0.3333, 1.0, 0.3594], ["H", 0.1667, 0.1667, 0.3594], ["H", 0.3333, 0.5, 0.3594], ["H", 0.5, 0.8333, 0.3594], ["H", 0.6667, 0.6667, 0.3594], ["H", 0.6667, 0.1667, 0.3594], ["H", 0.8333, 0.5, 0.3594], ["H", 0.0, 0.8333, 0.3594], ["H", 1.0, 0.3333, 0.3594], ["Ga", 0.001, 0.4962, 0.9991], ["Ga", 0.1667, 0.8295, 0.0], ["Ga", 0.0033, 0.9979, 0.0021], ["Ga", 0.1703, 0.3343, 0.001], ["Ga", 0.3328, 0.6652, 0.0023], ["Ga", 0.3334, 0.1658, 0.9999], ["Ga", 0.5022, 0.5022, 0.9982], ["Ga", 0.6707, 0.8308, 0.9999], ["Ga", 0.5011, 0.9987, 0.0005], ["Ga", 0.6713, 0.3311, 0.9992], ["Ga", 0.8344, 0.6636, 0.0], ["Ga", 0.8358, 0.1628, 0.0013], ["N", 0.1638, 0.663, 0.015], ["N", 0.3331, 0.9985, 0.0142], ["N", 0.1694, 0.1672, 0.015], ["N", 0.3377, 0.5008, 0.0152], ["N", 0.5037, 0.8329, 0.014], ["N", 0.5035, 0.3339, 0.0126], ["N", 0.668, 0.6641, 0.0142], ["N", 0.8349, 0.997, 0.0151], ["N", 0.6684, 0.1638, 0.0144], ["N", 0.8349, 0.4958, 0.0141], ["N", 0.0014, 0.83, 0.0149], ["N", 0.0012, 0.3312, 0.0144], ["Ga", 0.1656, 0.666, 0.0585], ["Ga", 0.333, 0.9997, 0.0581], ["Ga", 0.1674, 0.167, 0.0585], ["Ga", 0.3345, 0.5001, 0.0585], ["Ga", 0.5011, 0.8336, 0.0582], ["Ga", 0.5008, 0.334, 0.0574], ["Ga", 0.6666, 0.666, 0.0579], ["Ga", 0.8333, 0.9994, 0.0586], ["Ga", 0.6669, 0.1666, 0.0583], ["Ga", 0.8337, 0.4993, 0.0579], ["Ga", 0.0002, 0.8325, 0.0584], ["Ga", 0.0004, 0.3336, 0.0582], ["N", 0.0, 0.5, 0.0727], ["N", 0.1667, 0.8333, 0.0727], ["N", 0.0, 0.0, 0.0727], ["N", 0.1667, 0.3333, 0.0727], ["N", 0.3333, 0.6667, 0.0727], ["N", 0.3333, 0.1667, 0.0727], ["N", 0.5, 0.5, 0.0727], ["N", 0.6667, 0.8333, 0.0727], ["N", 0.5, 0.0, 0.0727], ["N", 0.6667, 0.3333, 0.0727], ["N", 0.8333, 0.6667, 0.0727], ["N", 0.8333, 0.1667, 0.0727], ["Ga", 0.0, 0.5, 0.1166], ["Ga", 0.1667, 0.8333, 0.1166], ["Ga", 0.0, 0.0, 0.1166], ["Ga", 0.1667, 0.3333, 0.1166], ["Ga", 0.3333, 0.6667, 0.1166], ["Ga", 0.3333, 0.1667, 0.1166], ["Ga", 0.5, 0.5, 0.1166], ["Ga", 0.6667, 0.8333, 0.1166], ["Ga", 0.5, 0.0, 0.1166], ["Ga", 0.6667, 0.3333, 0.1166], ["Ga", 0.8333, 0.6667, 0.1166], ["Ga", 0.8333, 0.1667, 0.1166], ["N", 0.1667, 0.6667, 0.131], ["N", 0.3333, 1.0, 0.131], ["N", 0.1667, 0.1667, 0.131], ["N", 0.3333, 0.5, 0.131], ["N", 0.5, 0.8333, 0.131], ["N", 0.5, 0.3333, 0.131], ["N", 0.6667, 0.6667, 0.131], ["N", 0.8333, 1.0, 0.131], ["N", 0.6667, 0.1667, 0.131], ["N", 0.8333, 0.5, 0.131], ["N", 0.0, 0.8333, 0.131], ["N", 1.0, 0.3333, 0.131], ["Ga", 0.1667, 0.6667, 0.1749], ["Ga", 0.3333, 1.0, 0.1749], ["Ga", 0.1667, 0.1667, 0.1749], ["Ga", 0.3333, 0.5, 0.1749], ["Ga", 0.5, 0.8333, 0.1749], ["Ga", 0.5, 0.3333, 0.1749], ["Ga", 0.6667, 0.6667, 0.1749], ["Ga", 0.8333, 1.0, 0.1749], ["Ga", 0.6667, 0.1667, 0.1749], ["Ga", 0.8333, 0.5, 0.1749], ["Ga", 0.0, 0.8333, 0.1749], ["Ga", 1.0, 0.3333, 0.1749], ["N", 0.0, 0.5, 0.1893], ["N", 0.1667, 0.8333, 0.1893], ["N", 0.0, 0.0, 0.1893], ["N", 0.1667, 0.3333, 0.1893], ["N", 0.3333, 0.6667, 0.1893], ["N", 0.3333, 0.1667, 0.1893], ["N", 0.5, 0.5, 0.1893], ["N", 0.6667, 0.8333, 0.1893], ["N", 0.5, 0.0, 0.1893], ["N", 0.6667, 0.3333, 0.1893], ["N", 0.8333, 0.6667, 0.1893], ["N", 0.8333, 0.1667, 0.1893], ["Ga", 0.0, 0.5, 0.2332], ["Ga", 0.1667, 0.8333, 0.2332], ["Ga", 0.0, 0.0, 0.2332], ["Ga", 0.1667, 0.3333, 0.2332], ["Ga", 0.3333, 0.6667, 0.2332], ["Ga", 0.3333, 0.1667, 0.2332], ["Ga", 0.5, 0.5, 0.2332], ["Ga", 0.6667, 0.8333, 0.2332], ["Ga", 0.5, 0.0, 0.2332], ["Ga", 0.6667, 0.3333, 0.2332], ["Ga", 0.8333, 0.6667, 0.2332], ["Ga", 0.8333, 0.1667, 0.2332], ["N", 0.1667, 0.6667, 0.2476], ["N", 0.3333, 1.0, 0.2476], ["N", 0.1667, 0.1667, 0.2476], ["N", 0.3333, 0.5, 0.2476], ["N", 0.5, 0.8333, 0.2476], ["N", 0.5, 0.3333, 0.2476], ["N", 0.6667, 0.6667, 0.2476], ["N", 0.8333, 1.0, 0.2476], ["N", 0.6667, 0.1667, 0.2476], ["N", 0.8333, 0.5, 0.2476], ["N", 0.0, 0.8333, 0.2476], ["N", 1.0, 0.3333, 0.2476], ["H", 0.3333, 1.0, 0.2705], ["H", 0.1667, 0.1667, 0.2705], ["H", 0.3333, 0.5, 0.2705], ["H", 0.5, 0.8333, 0.2705], ["H", 0.6667, 0.6667, 0.2705], ["H", 0.6667, 0.1667, 0.2705], ["H", 0.8333, 0.5, 0.2705], ["H", 0.0, 0.8333, 0.2705], ["H", 1.0, 0.3333, 0.2705], ["O", 0.4637, 0.207, 0.8444], ["O", 0.5741, 0.0451, 0.8442], ["O", 0.5702, 0.8711, 0.7724], ["Zr", 0.7775, 0.0304, 0.7632], ["Mg", 0.389, 0.0105, 0.8666], ["Zr", 0.3438, 0.8344, 0.9325], ["O", 0.3249, 0.3104, 0.7864], ["O", 0.1207, 0.927, 0.7362], ["Zr", 0.1791, 0.3244, 0.754], ["O", 0.0095, 0.5397, 0.6705], ["O", 0.6485, 0.1689, 0.9044], ["O", 0.6844, 0.5822, 0.8311], ["Mg", 0.0134, 0.9567, 0.769], ["Mg", 0.9647, 0.2415, 0.8086], ["O", 0.1861, 0.0056, 0.794], ["O", 0.7496, 0.3879, 0.8452], ["O", 0.6857, 0.3334, 0.6706], ["Zr", 0.8109, 0.526, 0.8073], ["O", 0.022, 0.3856, 0.9045], ["O", 0.331, 0.1692, 0.9577], ["O", 0.8576, 0.4767, 0.9034], ["O", 0.1727, 0.6707, 0.9088], ["O", 0.17, 0.8603, 0.672], ["O", 0.1394, 0.2276, 0.839], ["Zr", 0.9519, 0.4549, 0.865], ["O", 0.0031, 0.1401, 0.7755], ["O", 0.1958, 0.3605, 0.9605], ["Mg", 0.1561, 0.9874, 0.9362], ["Mg", 0.043, 0.9381, 0.8772], ["Mg", 0.7429, 0.2936, 0.7573], ["O", 0.499, 0.5205, 0.6704], ["O", 0.0315, 0.037, 0.672], ["O", 0.9973, 0.614, 0.8366], ["Zr", 0.8306, 0.2925, 0.9293], ["O", 0.3134, 0.6738, 0.9615], ["O", 0.8441, 0.1514, 0.959], ["Zr", 0.5767, 0.4189, 0.8656], ["Zr", 0.0701, 0.248, 0.8815], ["Mg", 0.6603, 0.6814, 0.6865], ["O", 0.813, 0.8832, 0.781], ["O", 0.6791, 0.3004, 0.9576], ["O", 0.0103, 0.9975, 0.961], ["Zr", 0.2856, 0.4696, 0.8243], ["Zr", 0.3053, 0.9577, 0.7576], ["Mg", 0.6128, 0.1999, 0.8172], ["O", 0.3041, 0.8191, 0.8409], ["O", 0.3645, 0.1606, 0.6737], ["O", 0.3822, 0.4302, 0.731], ["O", 0.842, 0.647, 0.9597], ["O", 0.4108, 0.6558, 0.8055], ["O", 0.0243, 0.3314, 0.73], ["O", 0.0273, 0.6075, 0.7255], ["O", 0.6508, 0.8682, 0.8393], ["Zr", 0.5494, 0.1918, 0.6991], ["Zr", 0.656, 0.962, 0.6955], ["O", 0.1449, 0.1764, 0.7217], ["O", 0.1306, 0.4146, 0.7925], ["Zr", 0.8646, 0.9987, 0.9342], ["O", 0.2692, 0.5642, 0.746], ["O", 0.6635, 0.3798, 0.727], ["O", 0.6377, 0.5815, 0.8934], ["O", 0.4829, 0.9964, 0.9588], ["Zr", 0.9772, 0.654, 0.9308], ["Zr", 0.2015, 0.5018, 0.931], ["O", 0.1933, 0.7622, 0.7841], ["Zr", 0.4802, 0.8771, 0.8138], ["Zr", 0.288, 0.1786, 0.8248], ["Zr", 0.9985, 0.2001, 0.6956], ["Mg", 0.8376, 0.507, 0.6931], ["O", 0.4515, 0.0241, 0.7919], ["O", 0.3261, 0.0022, 0.9116], ["O", 0.2073, 0.9935, 0.8519], ["O", 0.6558, 0.1196, 0.7276], ["Zr", 0.18, 0.7046, 0.6935], ["Zr", 0.1006, 0.5741, 0.7627], ["O", 0.2437, 0.3702, 0.9043], ["O", 0.3138, 0.6548, 0.673], ["O", 0.1863, 0.5112, 0.856], ["O", 0.8225, 0.1419, 0.6705], ["Zr", 0.7658, 0.7855, 0.8209], ["O", 0.8362, 0.0235, 0.7208], ["O", 0.0112, 0.8212, 0.9101], ["O", 0.9251, 0.7297, 0.7947], ["O", 0.8122, 0.6528, 0.6739], ["O", 0.7699, 0.1729, 0.7899], ["O", 0.3183, 0.8403, 0.726], ["O", 0.6943, 0.8324, 0.9583], ["O", 0.4658, 0.889, 0.8924], ["Zr", 0.5849, 0.6708, 0.9241], ["O", 0.1664, 0.824, 0.9578], ["O", 0.478, 0.309, 0.9054], ["O", 0.8544, 0.1344, 0.902], ["O", 0.4005, 0.6474, 0.9105], ["O", 0.3989, 0.1516, 0.7341], ["Mg", 0.3472, 0.3366, 0.936], ["O", 0.4982, 0.5142, 0.9563], ["Zr", 0.1134, 0.8219, 0.8214], ["Zr", 0.6657, 0.0, 0.8785], ["Mg", 0.3354, 0.4938, 0.6904], ["O", 0.0008, 0.4813, 0.9566], ["O", 0.9256, 0.2721, 0.8503], ["Zr", 0.4824, 0.667, 0.7558], ["O", 0.4072, 0.4044, 0.8445], ["O", 0.6303, 0.3457, 0.7877], ["O", 0.5763, 0.7595, 0.7176], ["O", 0.5937, 0.5782, 0.7688], ["O", 0.7168, 0.868, 0.9023], ["O", 0.9416, 0.8682, 0.8417], ["O", 0.9056, 0.4549, 0.7782], ["Mg", 0.3074, 0.6985, 0.8745], ["Zr", 0.5096, 0.3788, 0.7552], ["O", 0.1632, 0.3428, 0.6709], ["Zr", 0.1823, 0.0389, 0.698], ["Zr", 0.4978, 0.1737, 0.9311], ["O", 0.052, 0.0792, 0.904], ["O", 0.5267, 0.0185, 0.6727], ["O", 0.6893, 0.8497, 0.666]]}, "structure_after_r2scan": {"lattice_angstrom": [[9.567, 5.524, 0.0], [-9.567, 5.524, 0.0], [0.0, 0.0, 44.548]], "sites_fractional": [["Ga", 0.0011, 0.505, 0.6297], ["Ga", 0.166, 0.8394, 0.6295], ["Ga", 0.0018, 0.0045, 0.6301], ["Ga", 0.1666, 0.336, 0.6293], ["Ga", 0.3325, 0.6671, 0.6306], ["Ga", 0.3396, 0.1711, 0.6307], ["Ga", 0.5009, 0.5034, 0.6302], ["Ga", 0.6702, 0.8358, 0.6256], ["Ga", 0.5011, 0.0024, 0.63], ["Ga", 0.6705, 0.3369, 0.6295], ["Ga", 0.8309, 0.6662, 0.6327], ["Ga", 0.8301, 0.1663, 0.6287], ["N", 0.1693, 0.6733, 0.6156], ["N", 0.3353, 0.003, 0.6158], ["N", 0.1718, 0.1701, 0.616], ["N", 0.3325, 0.5023, 0.6153], ["N", 0.4985, 0.8347, 0.6157], ["N", 0.5026, 0.3366, 0.616], ["N", 0.6683, 0.667, 0.6146], ["N", 0.8386, 0.0051, 0.6141], ["N", 0.6655, 0.1676, 0.6149], ["N", 0.8343, 0.5037, 0.6153], ["N", 0.9974, 0.835, 0.6166], ["N", 0.9983, 0.3353, 0.6158], ["Ga", 0.1673, 0.6677, 0.5718], ["Ga", 0.3337, 0.0005, 0.5718], ["Ga", 0.1678, 0.1672, 0.572], ["Ga", 0.3335, 0.5006, 0.5717], ["Ga", 0.4987, 0.8333, 0.5716], ["Ga", 0.5003, 0.3338, 0.572], ["Ga", 0.6673, 0.6656, 0.5714], ["Ga", 0.8351, 0.0013, 0.5709], ["Ga", 0.6665, 0.1669, 0.5714], ["Ga", 0.8334, 0.501, 0.5719], ["Ga", 0.9986, 0.8328, 0.5723], ["Ga", 0.9998, 0.3339, 0.5718], ["N", 0.0, 0.5, 0.5572], ["N", 0.1667, 0.8333, 0.5572], ["N", 0.0, 0.0, 0.5572], ["N", 0.1667, 0.3333, 0.5572], ["N", 0.3333, 0.6667, 0.5572], ["N", 0.3333, 0.1667, 0.5572], ["N", 0.5, 0.5, 0.5572], ["N", 0.6667, 0.8333, 0.5572], ["N", 0.5, 0.0, 0.5572], ["N", 0.6667, 0.3333, 0.5572], ["N", 0.8333, 0.6667, 0.5572], ["N", 0.8333, 0.1667, 0.5572], ["Ga", 0.0, 0.5, 0.5132], ["Ga", 0.1667, 0.8333, 0.5132], ["Ga", 0.0, 0.0, 0.5132], ["Ga", 0.1667, 0.3333, 0.5132], ["Ga", 0.3333, 0.6667, 0.5132], ["Ga", 0.3333, 0.1667, 0.5132], ["Ga", 0.5, 0.5, 0.5132], ["Ga", 0.6667, 0.8333, 0.5132], ["Ga", 0.5, 0.0, 0.5132], ["Ga", 0.6667, 0.3333, 0.5132], ["Ga", 0.8333, 0.6667, 0.5132], ["Ga", 0.8333, 0.1667, 0.5132], ["N", 0.1667, 0.6667, 0.4989], ["N", 0.3333, 1.0, 0.4989], ["N", 0.1667, 0.1667, 0.4989], ["N", 0.3333, 0.5, 0.4989], ["N", 0.5, 0.8333, 0.4989], ["N", 0.5, 0.3333, 0.4989], ["N", 0.6667, 0.6667, 0.4989], ["N", 0.8333, 1.0, 0.4989], ["N", 0.6667, 0.1667, 0.4989], ["N", 0.8333, 0.5, 0.4989], ["N", 0.0, 0.8333, 0.4989], ["N", 1.0, 0.3333, 0.4989], ["Ga", 0.1667, 0.6667, 0.4549], ["Ga", 0.3333, 1.0, 0.4549], ["Ga", 0.1667, 0.1667, 0.4549], ["Ga", 0.3333, 0.5, 0.4549], ["Ga", 0.5, 0.8333, 0.4549], ["Ga", 0.5, 0.3333, 0.4549], ["Ga", 0.6667, 0.6667, 0.4549], ["Ga", 0.8333, 1.0, 0.4549], ["Ga", 0.6667, 0.1667, 0.4549], ["Ga", 0.8333, 0.5, 0.4549], ["Ga", 0.0, 0.8333, 0.4549], ["Ga", 1.0, 0.3333, 0.4549], ["N", 0.0, 0.5, 0.4406], ["N", 0.1667, 0.8333, 0.4406], ["N", 0.0, 0.0, 0.4406], ["N", 0.1667, 0.3333, 0.4406], ["N", 0.3333, 0.6667, 0.4406], ["N", 0.3333, 0.1667, 0.4406], ["N", 0.5, 0.5, 0.4406], ["N", 0.6667, 0.8333, 0.4406], ["N", 0.5, 0.0, 0.4406], ["N", 0.6667, 0.3333, 0.4406], ["N", 0.8333, 0.6667, 0.4406], ["N", 0.8333, 0.1667, 0.4406], ["Ga", 0.0, 0.5, 0.3966], ["Ga", 0.1667, 0.8333, 0.3966], ["Ga", 0.0, 0.0, 0.3966], ["Ga", 0.1667, 0.3333, 0.3966], ["Ga", 0.3333, 0.6667, 0.3966], ["Ga", 0.3333, 0.1667, 0.3966], ["Ga", 0.5, 0.5, 0.3966], ["Ga", 0.6667, 0.8333, 0.3966], ["Ga", 0.5, 0.0, 0.3966], ["Ga", 0.6667, 0.3333, 0.3966], ["Ga", 0.8333, 0.6667, 0.3966], ["Ga", 0.8333, 0.1667, 0.3966], ["N", 0.1667, 0.6667, 0.3823], ["N", 0.3333, 1.0, 0.3823], ["N", 0.1667, 0.1667, 0.3823], ["N", 0.3333, 0.5, 0.3823], ["N", 0.5, 0.8333, 0.3823], ["N", 0.5, 0.3333, 0.3823], ["N", 0.6667, 0.6667, 0.3823], ["N", 0.8333, 1.0, 0.3823], ["N", 0.6667, 0.1667, 0.3823], ["N", 0.8333, 0.5, 0.3823], ["N", 0.0, 0.8333, 0.3823], ["N", 1.0, 0.3333, 0.3823], ["H", 0.3333, 1.0, 0.3594], ["H", 0.1667, 0.1667, 0.3594], ["H", 0.3333, 0.5, 0.3594], ["H", 0.5, 0.8333, 0.3594], ["H", 0.6667, 0.6667, 0.3594], ["H", 0.6667, 0.1667, 0.3594], ["H", 0.8333, 0.5, 0.3594], ["H", 0.0, 0.8333, 0.3594], ["H", 1.0, 0.3333, 0.3594], ["Ga", 0.9981, 0.4949, 0.9991], ["Ga", 0.1636, 0.8286, 0.0003], ["Ga", 1.0, 0.9969, 0.0016], ["Ga", 0.1676, 0.3339, 0.0009], ["Ga", 0.3305, 0.664, 0.0017], ["Ga", 0.3301, 0.1648, 1.0], ["Ga", 0.4995, 0.5011, 0.9978], ["Ga", 0.6672, 0.8294, 0.9998], ["Ga", 0.4982, 0.9979, 0.0003], ["Ga", 0.6678, 0.3302, 0.9992], ["Ga", 0.8314, 0.6627, 0.0001], ["Ga", 0.8331, 0.1621, 0.0014], ["N", 0.1619, 0.6621, 0.0148], ["N", 0.3306, 0.9979, 0.0143], ["N", 0.1661, 0.1663, 0.0148], ["N", 0.3356, 0.5003, 0.015], ["N", 0.5006, 0.8321, 0.0139], ["N", 0.5007, 0.333, 0.0126], ["N", 0.6652, 0.663, 0.0142], ["N", 0.8321, 0.996, 0.015], ["N", 0.6657, 0.163, 0.0144], ["N", 0.8323, 0.4949, 0.0141], ["N", 0.9986, 0.8295, 0.0149], ["N", 0.9988, 0.3305, 0.0145], ["Ga", 0.1654, 0.6659, 0.0584], ["Ga", 0.3328, 0.9998, 0.0581], ["Ga", 0.1669, 0.1669, 0.0584], ["Ga", 0.3344, 0.5002, 0.0583], ["Ga", 0.5006, 0.8335, 0.0581], ["Ga", 0.5005, 0.334, 0.0573], ["Ga", 0.6662, 0.6658, 0.0579], ["Ga", 0.833, 0.9993, 0.0585], ["Ga", 0.6665, 0.1664, 0.0582], ["Ga", 0.8334, 0.4992, 0.0579], ["Ga", 0.9998, 0.8325, 0.0584], ["Ga", 0.0002, 0.3336, 0.0583], ["N", 0.0, 0.5, 0.0727], ["N", 0.1667, 0.8333, 0.0727], ["N", 0.0, 0.0, 0.0727], ["N", 0.1667, 0.3333, 0.0727], ["N", 0.3333, 0.6667, 0.0727], ["N", 0.3333, 0.1667, 0.0727], ["N", 0.5, 0.5, 0.0727], ["N", 0.6667, 0.8333, 0.0727], ["N", 0.5, 0.0, 0.0727], ["N", 0.6667, 0.3333, 0.0727], ["N", 0.8333, 0.6667, 0.0727], ["N", 0.8333, 0.1667, 0.0727], ["Ga", 0.0, 0.5, 0.1166], ["Ga", 0.1667, 0.8333, 0.1166], ["Ga", 0.0, 0.0, 0.1166], ["Ga", 0.1667, 0.3333, 0.1166], ["Ga", 0.3333, 0.6667, 0.1166], ["Ga", 0.3333, 0.1667, 0.1166], ["Ga", 0.5, 0.5, 0.1166], ["Ga", 0.6667, 0.8333, 0.1166], ["Ga", 0.5, 0.0, 0.1166], ["Ga", 0.6667, 0.3333, 0.1166], ["Ga", 0.8333, 0.6667, 0.1166], ["Ga", 0.8333, 0.1667, 0.1166], ["N", 0.1667, 0.6667, 0.131], ["N", 0.3333, 1.0, 0.131], ["N", 0.1667, 0.1667, 0.131], ["N", 0.3333, 0.5, 0.131], ["N", 0.5, 0.8333, 0.131], ["N", 0.5, 0.3333, 0.131], ["N", 0.6667, 0.6667, 0.131], ["N", 0.8333, 1.0, 0.131], ["N", 0.6667, 0.1667, 0.131], ["N", 0.8333, 0.5, 0.131], ["N", 0.0, 0.8333, 0.131], ["N", 1.0, 0.3333, 0.131], ["Ga", 0.1667, 0.6667, 0.1749], ["Ga", 0.3333, 1.0, 0.1749], ["Ga", 0.1667, 0.1667, 0.1749], ["Ga", 0.3333, 0.5, 0.1749], ["Ga", 0.5, 0.8333, 0.1749], ["Ga", 0.5, 0.3333, 0.1749], ["Ga", 0.6667, 0.6667, 0.1749], ["Ga", 0.8333, 1.0, 0.1749], ["Ga", 0.6667, 0.1667, 0.1749], ["Ga", 0.8333, 0.5, 0.1749], ["Ga", 0.0, 0.8333, 0.1749], ["Ga", 1.0, 0.3333, 0.1749], ["N", 0.0, 0.5, 0.1893], ["N", 0.1667, 0.8333, 0.1893], ["N", 0.0, 0.0, 0.1893], ["N", 0.1667, 0.3333, 0.1893], ["N", 0.3333, 0.6667, 0.1893], ["N", 0.3333, 0.1667, 0.1893], ["N", 0.5, 0.5, 0.1893], ["N", 0.6667, 0.8333, 0.1893], ["N", 0.5, 0.0, 0.1893], ["N", 0.6667, 0.3333, 0.1893], ["N", 0.8333, 0.6667, 0.1893], ["N", 0.8333, 0.1667, 0.1893], ["Ga", 0.0, 0.5, 0.2332], ["Ga", 0.1667, 0.8333, 0.2332], ["Ga", 0.0, 0.0, 0.2332], ["Ga", 0.1667, 0.3333, 0.2332], ["Ga", 0.3333, 0.6667, 0.2332], ["Ga", 0.3333, 0.1667, 0.2332], ["Ga", 0.5, 0.5, 0.2332], ["Ga", 0.6667, 0.8333, 0.2332], ["Ga", 0.5, 0.0, 0.2332], ["Ga", 0.6667, 0.3333, 0.2332], ["Ga", 0.8333, 0.6667, 0.2332], ["Ga", 0.8333, 0.1667, 0.2332], ["N", 0.1667, 0.6667, 0.2476], ["N", 0.3333, 1.0, 0.2476], ["N", 0.1667, 0.1667, 0.2476], ["N", 0.3333, 0.5, 0.2476], ["N", 0.5, 0.8333, 0.2476], ["N", 0.5, 0.3333, 0.2476], ["N", 0.6667, 0.6667, 0.2476], ["N", 0.8333, 1.0, 0.2476], ["N", 0.6667, 0.1667, 0.2476], ["N", 0.8333, 0.5, 0.2476], ["N", 0.0, 0.8333, 0.2476], ["N", 1.0, 0.3333, 0.2476], ["H", 0.3333, 1.0, 0.2705], ["H", 0.1667, 0.1667, 0.2705], ["H", 0.3333, 0.5, 0.2705], ["H", 0.5, 0.8333, 0.2705], ["H", 0.6667, 0.6667, 0.2705], ["H", 0.6667, 0.1667, 0.2705], ["H", 0.8333, 0.5, 0.2705], ["H", 0.0, 0.8333, 0.2705], ["H", 1.0, 0.3333, 0.2705], ["O", 0.4444, 0.1998, 0.8437], ["O", 0.5576, 0.0393, 0.8447], ["O", 0.5587, 0.8657, 0.7731], ["Zr", 0.7642, 0.0268, 0.7631], ["Mg", 0.3704, 0.0036, 0.8662], ["Zr", 0.3333, 0.8323, 0.933], ["O", 0.3087, 0.2998, 0.7854], ["O", 0.1071, 0.9208, 0.7355], ["Zr", 0.1662, 0.3232, 0.7539], ["O", 0.0061, 0.5376, 0.6699], ["O", 0.6374, 0.1649, 0.9048], ["O", 0.6647, 0.5735, 0.8302], ["Mg", 0.0037, 0.9616, 0.7675], ["Mg", 0.9492, 0.237, 0.8087], ["O", 0.1692, 0.9987, 0.7936], ["O", 0.7311, 0.3806, 0.8454], ["O", 0.682, 0.3318, 0.6709], ["Zr", 0.7936, 0.5174, 0.8076], ["O", 0.0094, 0.3806, 0.9043], ["O", 0.3233, 0.167, 0.9579], ["O", 0.846, 0.4726, 0.9039], ["O", 0.1638, 0.6666, 0.9095], ["O", 0.169, 0.8595, 0.6721], ["O", 0.1206, 0.2234, 0.8383], ["Zr", 0.9345, 0.4478, 0.865], ["O", 0.9884, 0.1395, 0.7748], ["O", 0.1891, 0.3597, 0.9604], ["Mg", 0.1457, 0.9817, 0.9358], ["Mg", 0.023, 0.9274, 0.8771], ["Mg", 0.7254, 0.2864, 0.7578], ["O", 0.4945, 0.5197, 0.6704], ["O", 0.0286, 0.0368, 0.6717], ["O", 0.9803, 0.607, 0.8367], ["Zr", 0.8194, 0.2877, 0.9295], ["O", 0.3119, 0.6717, 0.9608], ["O", 0.8369, 0.1499, 0.9593], ["Zr", 0.5583, 0.4122, 0.8646], ["Zr", 0.0528, 0.2401, 0.8814], ["Mg", 0.6558, 0.6784, 0.6873], ["O", 0.8039, 0.8815, 0.7806], ["O", 0.6697, 0.2976, 0.9576], ["O", 0.0011, 0.9938, 0.9605], ["Zr", 0.267, 0.4651, 0.8246], ["Zr", 0.289, 0.9497, 0.7581], ["Mg", 0.5946, 0.1923, 0.8174], ["O", 0.2894, 0.8139, 0.8409], ["O", 0.3597, 0.1593, 0.6729], ["O", 0.37, 0.4286, 0.7308], ["O", 0.8349, 0.646, 0.9597], ["O", 0.3952, 0.6495, 0.8056], ["O", 0.0145, 0.3294, 0.7289], ["O", 0.0128, 0.6012, 0.7245], ["O", 0.6403, 0.8664, 0.8388], ["Zr", 0.5408, 0.1895, 0.6989], ["Zr", 0.6481, 0.9581, 0.6953], ["O", 0.1354, 0.1732, 0.7222], ["O", 0.1149, 0.4109, 0.7923], ["Zr", 0.8523, 0.9943, 0.9345], ["O", 0.2551, 0.5608, 0.7462], ["O", 0.6437, 0.3706, 0.7274], ["O", 0.6224, 0.575, 0.8927], ["O", 0.4751, 0.9941, 0.9588], ["Zr", 0.968, 0.6477, 0.9312], ["Zr", 0.1919, 0.4968, 0.9302], ["O", 0.1731, 0.7556, 0.7841], ["Zr", 0.4673, 0.8716, 0.8143], ["Zr", 0.2681, 0.1714, 0.8246], ["Zr", 0.9908, 0.1961, 0.6954], ["Mg", 0.8366, 0.5067, 0.6928], ["O", 0.4369, 0.016, 0.7917], ["O", 0.317, 0.9992, 0.9116], ["O", 0.1882, 0.9865, 0.8516], ["O", 0.6456, 0.1149, 0.7274], ["Zr", 0.1726, 0.7002, 0.6934], ["Zr", 0.0842, 0.5695, 0.7623], ["O", 0.2273, 0.3587, 0.9038], ["O", 0.3082, 0.6533, 0.6728], ["O", 0.1683, 0.5071, 0.856], ["O", 0.8164, 0.1388, 0.6701], ["Zr", 0.7495, 0.7775, 0.8196], ["O", 0.8269, 0.0206, 0.7206], ["O", 0.0057, 0.8139, 0.9097], ["O", 0.9048, 0.7193, 0.7946], ["O", 0.8074, 0.6504, 0.6736], ["O", 0.7534, 0.1667, 0.79], ["O", 0.3028, 0.8281, 0.7275], ["O", 0.6845, 0.8295, 0.9583], ["O", 0.4529, 0.8809, 0.8929], ["Zr", 0.5735, 0.6659, 0.9236], ["O", 0.1587, 0.8213, 0.9582], ["O", 0.4644, 0.3027, 0.9049], ["O", 0.8407, 0.1289, 0.9024], ["O", 0.3874, 0.633, 0.909], ["O", 0.3807, 0.1384, 0.7326], ["Mg", 0.3369, 0.333, 0.9357], ["O", 0.4914, 0.5102, 0.956], ["Zr", 0.0928, 0.814, 0.8214], ["Zr", 0.6515, 0.9951, 0.8787], ["Mg", 0.3294, 0.4911, 0.6901], ["O", 0.9933, 0.4788, 0.9567], ["O", 0.9074, 0.2654, 0.8503], ["Zr", 0.4686, 0.6633, 0.7558], ["O", 0.3873, 0.3965, 0.8441], ["O", 0.6133, 0.3385, 0.7877], ["O", 0.567, 0.7573, 0.718], ["O", 0.5801, 0.5742, 0.7686], ["O", 0.7054, 0.8632, 0.9022], ["O", 0.9229, 0.8572, 0.8414], ["O", 0.8891, 0.4499, 0.7776], ["Mg", 0.293, 0.6937, 0.8745], ["Zr", 0.4941, 0.3744, 0.7556], ["O", 0.1568, 0.3401, 0.6707], ["Zr", 0.1788, 0.0391, 0.6985], ["Zr", 0.4878, 0.1717, 0.9311], ["O", 0.034, 0.0696, 0.9033], ["O", 0.5206, 0.016, 0.6724], ["O", 0.6819, 0.8448, 0.6662]]}, "definitions": "The barrier for holes is the channel's valence edge less the insulator's, and that for electrons is the insulator's conduction edge less the channel's. By our own rule, the glass's valence edge passes over one filled level for every 20 anions, which in oxides usually puts it 0.2 to 0.7 eV under the highest, and with nitrogen can put it further. Its conduction edge passes over up to as many empty levels that are spread over fewer than ten atoms.", "notes_on_the_results": {"known_limit": "Against 12 measured cases on GaN and SiC, ten of this method's conduction edges were within about 0.8 eV, as often high as low. MgO's was about 3 eV too low, and that of an oxide of Al and Ti 1.5 eV too high. So a change in the barrier for electrons between insulators was no better than predicting none. "}, "run_times": ["r²SCAN and HSE06 on the channel's crystal (4 atoms): 11 s on 16 vCPUs (Intel Xeon).", "melt, quench and vibrations of the glass with PET-MAD, 6 runs (108 atoms): 1,157 to 1,258 s each on 4 vCPUs (Intel Xeon).", "r²SCAN relaxation of the glass in the DFT code, 6 runs (108 atoms): 94 to 515 s each on 16 vCPUs (AMD EPYC, Intel Xeon).", "levels of the glass in the DFT code, once with HSE06 and twice with dielectric-dependent PBE0, 6 runs (108 atoms): 250 to 481 s each on 16 vCPUs (AMD EPYC).", "melt and quench of the insulator on the channel with PET-MAD, 10 runs (285 atoms): 736 to 1,942 s each on 16 vCPUs (AMD EPYC, Intel Xeon).", "r²SCAN relaxation of the stack in the DFT code, 10 runs (375 atoms): 275 to 1,106 s each on 16 vCPUs (AMD EPYC, Intel Xeon)."]}